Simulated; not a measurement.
{"formula": "VO(PO4)", "space_group": "Pnma", "property": "effective masses", "method": {"name": "r²SCAN without spin–orbit coupling or phonons, as the bare bands' conductivity masses, averaged over each edge's carriers at 300 K", "program": "The DFT code and BoltzTraP2 26.3.1"}, "notes": ["A carrier's mass is the harmonic mean over directions.", "The distance to the next band is the least at one k-point, among the states within 0.1 eV of the edge.", "Coordinates of k are in the reciprocal axes of the conventional cell.", "The remaining notes are on the crystal's structure and ground state.", "In our tests on thirteen oxides of pentavalent V, the gap in r²SCAN was from 13% narrower than the measured one to 30% wider, and more often wider."], "caution": "Some of these results are doubtful; see the notes after them.", "values": {"electron_mass_mₑ": 5.8, "electron_masses_by_direction_mₑ": {"along c": 5.1, "along b": 6.2, "along a": 6.4}, "electron_density_of_states_mass_mₑ": 7.9, "effective_density_of_conduction_states_at_300_K_per_cm3": 5.6e+20, "conduction_bottom_at": "near k = (0, 0.13, 0)", "distance_to_the_next_conduction_band_eV": 0.01, "hole_mass_mₑ": 3.1, "hole_masses_by_direction_mₑ": {"along b": 1.6, "along c": 5.8, "along a": 6.5}, "hole_density_of_states_mass_mₑ": 5.9, "effective_density_of_valence_states_at_300_K_per_cm3": 3.6e+20, "valence_top_at": "zone-boundary point k = (0, 0, 0.5)", "distance_to_the_next_valence_band_eV": 0.0}, "structure": {"cell": {"a": 7.654, "b": 6.151, "c": 7.08}, "sites": [["V", "4c", 0.1735, 0.25, 0.232], ["P", "4c", 0.3803, 0.25, 0.618], ["O", "4c", 0.0485, 0.25, 0.9978], ["O", "4c", 0.2177, 0.25, 0.4875], ["O", "4c", 0.3658, 0.25, 0.1545], ["O", "8d", 0.1258, 0.5503, 0.246]], "relaxed_in": "r²SCAN", "starting_structure": "a measured one from the Crystallography Open Database"}, "ground_state": {"method": "r²SCAN", "program": "dft", "energy_above_hull_meV_per_atom": 0, "magnetic_order": "none"}, "notes_on_the_results": {"notes": ["Two bands meet at the valence top.", "HSE06 puts the conduction bottom at Γ, so the electrons' masses may differ from these."], "on_the_method": {"known_error": "We have no test on bands as narrow as its electrons' and holes', whose masses depend strongly on the functional, and whose real carriers often hop as small polarons."}}, "run_times": {"this_property": ["r²SCAN single point with band energies, 6 runs (28 atoms, 36 k-points): from 6 s (bands at 25 k-points) to 28 s (bands at 246 k-points) on 16 vCPUs (AMD EPYC), summing to 1.9 min.", "r²SCAN single point with band energies (28 atoms, 36 k-points, bands at 2 k-points): 12 s on 4 vCPUs (AMD EPYC).", "BoltzTraP2, band interpolation and Boltzmann transport (28 atoms, 8 bands, 501 irreducible k-points): 18 s on 4 vCPUs (Intel Xeon).", "Together these used 32 vCPU-minutes."]}}